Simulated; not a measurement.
{"formula": "Cu2IBr", "space_group": "I-42d", "property": "orbital make-up of the electronic states", "method": {"name": "r²SCAN+rVV10, with Löwdin's projections of the states", "program": "our DFT code", "known_error": "In our tests on 61 crystals, our DFT code and VASP agreed within 0.05 eV on a centre and 1 point on a share nine times in ten, but another choice of orbitals often changes a share by 10 to 60% of itself, and typically moves a centre by 0.1 eV, or by 0.3 for an early metal's d and 0.7 for a metal's p."}, "notes": ["Our DFT code projects the states on free atoms' orbitals, made orthogonal by Löwdin's method, and our own script averages over energy, so counts and shares are approximate.", "A shell's centre is the mean energy of the middle 80% of its filled states, over all its element's atoms, and its marks are the means around their 10% and 90% points. Its count includes its share of the bonds, so a formally empty shell has one too.", "Energies are from the valence-band top, and states are counted down to −12 eV, or −17 for I 5p and Br 4p. A shell may have gaps between its marks, so its centre is a mean and needn't be a level. Weight in a distant band can pull a mark far out, and the centre too.", "The shares of the highest filled and the lowest empty state are means over any states that are degenerate with them. Those within 0.3 eV can differ, since a flatter band nearby can outweigh that state.", "These states are calculated without spin–orbit coupling, which would split Br 4p and I 5p.", "The remaining notes are on the crystal's structure and ground state.", "r²SCAN binds monovalent Cu in halides too weakly against divalent Cu and the metal, by 0.3 to 0.5 eV for each Cu atom in our tests against measurement. So it makes the real CuCl, CuBr and CuI unstable, and halides with less Cu too stable.", "r²SCAN+rVV10 puts Cu's and Ag's filled d levels too high, so such a compound's gap is typically 1 to 2 eV too narrow, and can close."], "caution": "Some of these results are doubtful; see the notes after them.", "structure": {"cell": {"a": 5.783, "c": 11.678}, "sites": [["Cu", "8d", 0.2667, 0.25, 0.125], ["I", "4a", 0, 0, 0], ["Br", "4b", 0, 0, 0.5]], "relaxed_in": "r²SCAN+rVV10", "starting_structure": "a calculated one from the Alexandria database"}, "values": {"filled_shells": {"Cu 3d": {"electrons_per_atom": 9.9, "centre_eV": -1.61, "lower_mark_eV": -3.1, "upper_mark_eV": -0.8}, "I 5p": {"electrons_per_atom": 5.4, "centre_eV": -4.11, "lower_mark_eV": -5.8, "upper_mark_eV": -0.9}, "Br 4p": {"electrons_per_atom": 5.5, "centre_eV": -4.92, "lower_mark_eV": -6.0, "upper_mark_eV": -1.8}}, "shares_within_0.3_eV_of_the_valence_band_top_percent": {"Cu 3d": 62, "I 5p": 21, "Br 4p": 15, "the rest": 2}, "shares_within_0.3_eV_of_the_conduction_band_bottom_percent": {"I 5p": 3, "Br 4p": 2, "Cu 3d": 1, "the rest": 93}, "shares_of_the_highest_filled_state_percent": {"Cu 3d": 60, "I 5p": 22, "Br 4p": 18, "the rest": 1}, "shares_of_the_lowest_empty_state_percent": {"the rest": 100}}, "ground_state": {"method": "r²SCAN+rVV10", "program": "our DFT code", "energy_above_hull_meV_per_atom": 44, "magnetic_order": "none"}, "notes_on_the_results": {"notes": ["The rest of the states lies in shells that aren't named, such as most elements' outer s, or in no orbital, as between the atoms. At the conduction-band bottom it is so large that the named shells are a poor description. Most metals' empty p shells aren't projected on, so their neighbours' counts and shares take in part of that weight."]}, "run_times": {"this_property": ["Our DFT code, r²SCAN+rVV10 single point with density of states (8 atoms, 5×5×5 k-mesh, 11×11×11 k-mesh for the density of states): 41 s on 16 vCPUs (Intel Xeon)."]}}